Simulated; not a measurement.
{"formula": "NbO2", "space_group": "I4_1/a", "property": "the electronic and static permittivities, Born charges and optical vibrations at Γ", "method": {"name": "the dielectric response, starting from the crystal as relaxed in LDA", "program": "our DFT code", "run_in": "LDA", "as_run": ["Our DFT code calculated the response to a field and the vibrations at Γ by perturbation theory in LDA, for the relaxed crystal. The k-mesh may be coarse for the vibrations. It wasn't refined further, since a small error in their forces would change the static permittivity by under 4%."], "by_quantity": ["birefringence: LDA, of the electrons alone, at long wavelengths; in size", "refractive index: LDA, of the electrons alone, at long wavelengths"], "in_general": "Perturbation theory gives the electronic permittivity and, except in most magnets, the Born charges. Where it can't take the ground state's functional, another stands in. Harmonic vibrations give the ions' part. Against measurements, r²SCAN's electronic permittivity was typically 5% off (HSE06's 2%), at worst 31% high or 66% low, and the top frequency 3%. Across 120 crystals, r²SCAN's static permittivity was typically 4% off below 20, and 21% above. Our DFT code gives the electrons' response and force constants. A repeat uses VASP. Our own scripts take slopes where runs give only forces or Berry phases, impose symmetry and sum rules, find the modes, and apply Gonze and Lee's formulas.", "caveats": ["In our tests r²SCAN's ε∞ was 7% above measurement in GaAs, but 29% in Cu₂O, whose band edge has d states."]}, "notes": ["Our DFT code calculated the response to a field and the vibrations at Γ by perturbation theory in LDA, for the relaxed crystal. The k-mesh may be coarse for the vibrations. It wasn't refined further, since a small error in their forces would change the static permittivity by under 4%."], "caution": "Some of these results are doubtful; see the notes after them.", "structure": {"origin_choice": 2, "cell": {"a": 13.508, "c": 5.965}, "sites": [["Nb", "16f", 0.112, 0.1209, 0.4747], ["Nb", "16f", 0.124, 0.3812, 0.223], ["O", "16f", 0.014, 0.3717, -0.0227], ["O", "16f", 0.0295, 0.378, 0.5103], ["O", "16f", 0.1241, 0.0235, 0.7507], ["O", "16f", 0.1266, 0.0122, 0.2515]], "relaxed_in": "LDA", "starting_structure": "a measured one from the Crystallography Open Database"}, "values": {"electronic_permittivity": 15.56, "static_permittivity": 55.9, "refractive_index": 3.944, "birefringence": 0.289, "lowest_optical_vibration_at_Γ_in_cm⁻¹": 62, "highest_vibration_at_Γ_without_the_longitudinal_shift_in_cm⁻¹": 771, "highest_vibration_at_Γ_with_the_longitudinal_shift_in_cm⁻¹": 771}, "notes_on_the_results": {"notes": ["Electronic permittivity ε∞, with the ions held: 16.31 in the plane of a and b and 14.06 along c, with a mean of 15.56. Well below the gap and above the vibrations, the mean gives a refractive index of 3.944, and the birefringence is 0.289, with the lower index for a field along c. In LDA, whose gaps are usually too narrow, the least direct gap is only 0.47 eV, so the index and the figures that follow from it may be too large. In our tests r²SCAN's ε∞ was 7% above measurement in GaAs, but 29% in Cu₂O, whose band edge has d states.", "Born charges in e, as means over directions: Nb1 +5.90 (principal values +3.70, +5.98 and +8.01), Nb2 +4.12 (principal values +0.71, +3.19 and +8.47), O1 −1.50 (principal values −3.26, −1.52 and +0.28), O2 −2.32 (principal values −4.05, −1.87 and −1.04), O3 −3.43 (principal values −5.87, −3.28 and −1.14), O4 −2.78 (principal values −6.19, −1.43 and −0.70).", "Static permittivity, with the ions free and the cell held: 61.6 in the plane of a and b and 44.5 along c, with a mean of 55.9. Of the 40.4 that the ions add to the mean, 16.1 comes from the vibration at 109 cm⁻¹ (kinetic energy 72% Nb and 28% O), 6.33 from that at 62 cm⁻¹ (57% Nb and 43% O) and 3.76 from that at 244 cm⁻¹ (88% O and 12% Nb). The polar vibrations' mean frequency, weighted by what each adds and taken over inverse squares, is 107 cm⁻¹.", "Optical vibrations at Γ, without the longitudinal shift, run from 62 to 771 cm⁻¹, and number 141. The lowest one's kinetic energy is 57% Nb and 43% O, and the highest one's 91% O. With the field that a long polar wave brings, the polar vibrations reach 763 cm⁻¹ at most, so the highest frequency is still the 771 of one that isn't polar."], "on_the_method": {"caveats": ["In LDA, whose gaps are usually too narrow, the least direct gap is only 0.47 eV, so the index and the figures that follow from it may be too large."]}}, "run_times": {"this_calculation": ["Our DFT code, LDA DFPT Γ-point phonons, permittivity and Born charges with their ground state (48 atoms, 81 k-points, 160-point k-mesh for the field's response in a reduced basis): 64 min on 16 vCPUs (AMD EPYC)."]}}